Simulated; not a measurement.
{"formula": "FeGa4Al", "space_group": "I4/mcm", "property": "magnetic ground state among collinear orders", "method": {"name": "r²SCAN", "program": "dft", "known_error": "On metals of V to Ni other than oxides and halides in our tests, it told rightly whether a magnet has a net moment or is an antiferromagnet in 82 of 96, made strong magnets' net moments 14% too large on average, and gave moments to 13 of 22 that have no magnetic order. Its competing phases and elements may have used one too. Put on one zero, their energies agreed within 0.13 meV per atom in nine of ten, but about one magnetic run in fifty ended in another state."}, "notes": ["The moments are spins alone, and a site's is that within a sphere whose radius is about 0.4 of its atom's shortest bond.", "Moments that are too large can reverse the polarisation's sign, as they do in iron.", "r²SCAN puts the magnetic metals Cr, Fe and Co too low in energy beside many of their compounds, so one that has been made can seem unstable, most of all where that element is among its competing phases.", "In our tests r²SCAN made most magnetic metals' net moments too large, a few by over half. A weak moment can be several times too large, and even a large one may not be real."], "caution": "Some of these results are doubtful; see the notes after them.", "structure": {"cell": {"a": 6.287, "c": 9.59}, "sites": [["Fe", "4a", 0, 0, 0.25], ["Ga", "16l", 0.1541, 0.6541, 0.1446], ["Al", "4c", 0, 0, 0]], "relaxed_in": "r²SCAN", "starting_structure": "a calculated one from the Alexandria database"}, "values": {"magnetic_order": "ferromagnetic", "kind_of_order_is_decided_in_this_method": true, "net_moment_μB_per_formula_unit": 1.67, "magnetisation_T": 0.21, "site_moments_μB": {"Fe": 1.74}, "spin_polarisation_at_fermi_level_percent": -34, "list_of_orders": [{"order": "parallel spins", "energy_meV_per_magnetic_atom": 0}, {"order": "spins opposed in none of the Fe–Fe pairs at 4.45 Å and half at 4.78 Å", "energy_meV_per_magnetic_atom": 30}, {"order": "spins opposed in none of the Fe–Fe pairs at 4.45 Å and all at 4.78 Å", "energy_meV_per_magnetic_atom": 54}, {"order": "spins opposed in all of the Fe–Fe pairs at 4.45 Å and none at 4.78 Å", "energy_meV_per_magnetic_atom": 65}]}, "ground_state": {"method": "r²SCAN", "program": "dft", "energy_above_hull_meV_per_atom": 49}, "notes_on_the_results": {"notes": ["By their coarse meshes of k-points, the list's energies can be several meV off.", "The polarisation is averaged over about 0.1 eV, and is negative since it favours the minority spin.", "This is the lowest state found from 14 collinear starts. The list's distances and energies, per Fe, are from rougher runs with fewer k-points, on the structure relaxed from parallel spins. With the two compared states relaxed and with the full k-points, the best other state of short period lies 48 meV per Fe higher. An order that turns over less often, as with two layers up and two down, lies closer to parallel spins, at +18.3 meV per Fe with the full k-points, but isn't counted as the best other state. The list leaves out further states, from +65 up."]}}